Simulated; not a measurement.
{"material": "amorphous Sb₂₂Te₆₅Se₁₃", "nominal_atomic_percent": {"Sb": 22.0, "Se": 13.0, "Te": 65.0}, "how_its_cells_were_made": "A learned potential (a NEP) cooled 6 melts of about 100 atoms (starting temperature 1200 K) at 0.7 to 2.1 K/ps, under 0.3 GPa, and another, PET-MAD, annealed them. VASP, in r²SCAN+rVV10 without spin, then relaxed each glass's atoms and volume at 0 K. The melts were cooled under a load, which was chosen to bring six trial glasses near their measured densities. So fast a quench leaves more disorder than a real glass has, and the composition may really crystallise or unmix.", "cell": "Number 2 of 6. One cell's values scatter about the glass's.", "atoms_in_the_cell": {"Sb": 22, "Se": 13, "Te": 65}, "structure": {"method": "A learned potential's quench, last relaxed in r²SCAN+rVV10 by our DFT code.", "cubic_cell_side_angstrom": 15.13, "positions_angstrom": {"Sb": [[10.75, 3.0, 1.51], [7.89, 5.95, 2.36], [9.11, 2.31, 10.66], [8.18, 4.57, 13.53], [0.65, 8.02, 5.47], [13.77, 10.9, 7.18], [2.94, 14.11, 9.73], [3.29, 8.08, 2.33], [1.98, 10.34, 10.27], [10.89, 14.62, 12.83], [8.56, 11.69, 0.14], [13.55, 11.81, 11.04], [11.64, 1.86, 7.24], [12.73, 7.03, 6.03], [5.08, 2.16, 9.03], [5.88, 10.88, 8.88], [8.58, 10.65, 5.77], [3.51, 2.27, 14.66], [10.63, 9.12, 2.68], [1.52, 14.14, 1.31], [14.89, 0.29, 13.1], [12.86, 12.59, 0.61]], "Se": [[11.9, 9.44, 5.72], [11.54, 2.25, 9.81], [3.5, 12.18, 11.37], [13.06, 14.38, 11.05], [0.07, 8.85, 7.97], [7.53, 2.31, 8.15], [5.44, 14.7, 9.3], [0.3, 12.37, 9.26], [3.53, 9.9, 8.22], [11.99, 10.97, 9.11], [4.74, 2.3, 1.78], [0.95, 1.37, 0.35], [10.1, 2.86, 13.05]], "Te": [[12.13, 6.16, 14.55], [13.22, 14.65, 7.3], [6.69, 3.81, 5.93], [1.95, 5.63, 6.36], [5.17, 5.79, 9.15], [12.61, 0.41, 14.99], [4.11, 5.75, 15.07], [6.02, 11.76, 6.04], [9.8, 11.89, 2.86], [8.24, 1.79, 4.22], [12.24, 6.16, 3.37], [6.24, 8.63, 11.18], [6.39, 7.19, 6.1], [4.53, 5.39, 12.3], [10.46, 4.05, 4.17], [2.04, 4.19, 2.54], [4.12, 14.61, 14.26], [2.45, 6.37, 8.99], [0.47, 2.18, 9.22], [0.82, 6.68, 2.43], [9.47, 13.79, 7.04], [13.54, 1.66, 3.43], [12.11, 6.6, 9.7], [3.65, 8.48, 12.17], [9.51, 8.67, 0.1], [2.93, 12.19, 3.98], [14.2, 4.46, 14.87], [9.79, 6.97, 11.21], [13.32, 7.96, 12.56], [7.32, 8.76, 3.94], [11.19, 11.82, 13.49], [10.2, 0.42, 2.45], [15.04, 10.65, 3.07], [2.38, 12.83, 6.68], [13.91, 3.55, 7.43], [7.97, 3.35, 0.98], [5.47, 5.33, 3.69], [7.28, 14.48, 5.51], [8.38, 5.03, 9.83], [2.48, 1.01, 11.63], [13.14, 9.54, 1.29], [0.66, 4.58, 10.86], [0.31, 3.25, 4.69], [0.15, 12.53, 14.23], [5.9, 11.73, 1.57], [6.91, 14.43, 12.41], [7.8, 8.9, 7.99], [11.71, 13.43, 5.32], [14.45, 14.15, 3.25], [6.58, 7.21, 0.19], [2.0, 10.24, 1.0], [1.71, 0.37, 6.2], [3.35, 15.06, 3.68], [8.87, 13.92, 10.38], [13.87, 3.1, 12.45], [6.0, 2.92, 12.58], [4.16, 2.28, 6.28], [10.59, 5.74, 7.42], [9.03, 11.07, 10.63], [4.56, 10.42, 14.55], [0.71, 7.05, 12.71], [8.47, 14.73, 14.78], [5.48, 14.73, 1.65], [3.24, 9.18, 4.96], [6.94, 11.04, 12.6]]}}, "density": {"method": "The volume that VASP's r²SCAN+rVV10 gave after the learned potential's quench.", "known_error": "It was about 4% under the measured density in 32 chalcogenide glasses and films.", "g_per_cm3": 5.75}, "thermal_conductivity": {"method": "Calculated by the harmonic theory of Allen and Feldman, in r²SCAN+rVV10 without spin, by our plane-wave PAW DFT code. That relaxed the cell's atoms again at its volume, to 0.003 eV/Å, and found its force constants by perturbation theory, at 300 eV and Γ. They were interpolated to 4×4×4 wavevectors. The long-ranged forces of the Born charges are left out in this cell, where the filled and empty levels at that k-point, which may be a defect's, lie within 0.5 eV, and the levels there are smeared by 0.05 eV. A mode's diffusivity sums its couplings to the others by the heat flux, and we gave that sum's delta function a Gaussian's standard deviation of 0.27 meV, which is four spacings of the lower half of the modes. The modes have Bose–Einstein statistics, and the structure is frozen at every temperature. Anharmonicity, the long free paths of sound waves, any electrons' heat and a film's interfaces are left out.", "known_error": "It usually reads low, and it failed its check on changes. For about 35 chalcogenide glasses and films at room temperature, it gave a median of about 0.75 of the measured value, and 0.6 to 1.15 for eight in ten. Most bulk selenides read about 0.7, as did Ge₂Sb₂Te₅, the best-measured film, while one laboratory's films and two Te-rich glasses mostly read high. It followed the changes among bulk Ge–Ga–Se glasses, but among like tellurides it did worse than assuming none. Other temperatures are unchecked, and many such glasses soften or crystallise below 600 K.", "cautions": ["Some of these results are doubtful; see the notes after them."], "at_300_k_w_per_m_k": 0.166, "along_x_y_and_z_at_300_k_w_per_m_k": [0.158, 0.169, 0.173], "by_temperature_w_per_m_k": {"100 K": 0.156, "150 K": 0.162, "200 K": 0.165, "250 K": 0.166, "300 K": 0.166, "400 K": 0.167, "500 K": 0.167, "600 K": 0.167}, "notes_on_the_results": {"cautions": ["In this cell, some interpolated modes away from Γ are imaginary, and are left out."]}}, "notes_on_the_results": {"remarks": ["1 of the 6 melts showed Bragg peaks at first, and ended amorphous only when cooled again, faster."]}, "run_times": ["r²SCAN+rVV10 relaxation, perturbation theory and Allen–Feldman sums in our DFT code (100 atoms): 3,363 s on 16 vCPUs (AMD EPYC)."]}